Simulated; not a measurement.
{"formula": "Ba2AgGa4Sn3", "space_group": "P-4m2", "property": "Mössbauer parameters", "of": {"nucleus": "119Sn"}, "method": {"name": "r²SCAN", "program": "dft", "known_error": "In our tests its isomer shifts missed 27 measured ones by 0.12 mm/s on average, and its splittings were typically a quarter off, and too large for tin(II)."}, "notes": ["The parameters are for atoms at rest. Velocities are for the γ ray of 23.87 keV. The splitting has the sign of eQVzz, for the excited level's tabulated quadrupole moment Q of −132 mb (Stone, IAEA, INDC(NDS)-0833, 2021). A site's number counts its element's sites in the structure's order.", "The isomer shift is against CaSnO₃ or SnO₂, from the density at the nucleus by a straight line that is fitted to the measured shifts of 27 sites. How well it ranks similar crystals hasn't been tested.", "Spin–orbit coupling is left out, which can move the gradients at and beside Sn. In our tests it moved some heavy elements' by next to nothing, and Bi's in Bi₂Se₃ by over half."], "values": {"sites": {"Sn1": {"isomer_shift_mm_per_s": 2.27, "quadrupole_splitting_mm_per_s": 1.46, "Vzz_1e21_V_per_m2": -17.7, "asymmetry": 0, "Vzz_axis": "along c"}, "Sn2": {"isomer_shift_mm_per_s": 1.93, "quadrupole_splitting_mm_per_s": 0.05, "Vzz_1e21_V_per_m2": -0.63, "asymmetry": 0.5, "Vzz_axis": "along c (towards a neighbouring Ga)"}}, "mean_isomer_shift_mm_per_s": 2.04}, "structure": {"cell": {"a": 4.886, "c": 10.956}, "sites": [["Ba", "2g", 0, 0.5, 0.249], ["Ag", "1a", 0, 0, 0], ["Ga", "1c", 0.5, 0.5, 0.5], ["Ga", "1d", 0, 0, 0.5], ["Ga", "2g", 0, 0.5, 0.8773], ["Sn", "1b", 0.5, 0.5, 0], ["Sn", "2g", 0, 0.5, 0.627]], "relaxed_in": "r²SCAN", "starting_structure": "a calculated one from the Alexandria database"}, "ground_state": {"method": "r²SCAN", "program": "dft", "energy_above_hull_meV_per_atom": 64, "magnetic_order": "none"}, "notes_on_the_results": {"notes": ["At Sn2, a coarser mesh of k-points changes the quadrupole splitting by 0.01 mm/s.", "By Löwdin's projections, Sn1's valence shell holds 1.32 s and 2.59 p electrons, of which the p orbital along the axis of Vzz holds 0.97 electrons, and the two across it 0.81 each on average; Sn2's valence shell holds 1.23 s and 2.68 p electrons, of which the p orbital along the axis of Vzz holds 0.89 electrons, and the two across it 0.90 each on average. These counts move charge from anions to cations, so they compare only between sites with like neighbours, and to about 0.03 electron. In our tests an imbalance of under 0.2 electron followed the gradient poorly. In a few test crystals an s electron was worth about +3.6 mm/s of shift, and a p electron −0.4."]}, "run_times": {"this_property": ["r²SCAN single point with electric field gradients (10 atoms, 1,440 k-points): 23 s on 16 vCPUs (AMD EPYC).", "r²SCAN single point with electric field gradients (10 atoms, 648 k-points): 44 s on 4 vCPUs (AMD EPYC).", "r²SCAN single point (10 atoms, 384 k-points): 48 s on 4 vCPUs (AMD EPYC).", "Together these used 12 vCPU-minutes."]}}